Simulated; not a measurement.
{"material": "amorphous Si₅₈B₂₃P₁₉ oxide", "nominal_atomic_percent": {"B": 7.72, "O": 66.44, "P": 6.38, "Si": 19.46}, "how_its_cells_were_made": "The learned potential PET-MAD-S 1.6 cooled 6 melts of about 99 atoms (starting temperature 4300 to 4500 K) at 120 K/ps, with its pressure corrected to DFT's, to 45% of their starting temperature, and then to 300 K in a few ps. VASP, in r²SCAN+rVV10 without spin, then relaxed each glass's atoms and volume at 0 K. Springs kept the hot anions from pairing. So fast a quench leaves more disorder than a real glass has, and the composition may really crystallise or unmix.", "caution": "Some of these results are doubtful; see the notes after them.", "cell": "Number 3 of 6. One cell's values scatter about the glass's.", "atoms_in_the_cell": {"B": 8, "O": 67, "P": 6, "Si": 20}, "structure": {"method": "A learned potential's quench, last relaxed in r²SCAN+rVV10 by our DFT code.", "cubic_cell_side_angstrom": 11.318, "positions_angstrom": {"B": [[0.91, 2.52, 2.58], [6.89, 6.44, 0.77], [2.57, 10.4, 7.08], [8.16, 6.23, 7.7], [10.7, 1.01, 8.49], [4.72, 3.9, 9.87], [0.91, 8.66, 0.04], [2.34, 1.79, 5.25]], "O": [[5.66, 3.26, 7.14], [1.03, 7.55, 10.57], [3.77, 4.51, 9.16], [3.86, 0.87, 0.75], [1.17, 2.46, 5.54], [6.07, 3.92, 9.57], [0.48, 0.44, 9.07], [8.26, 3.42, 8.07], [8.96, 10.99, 4.37], [3.18, 0.05, 7.81], [7.32, 1.93, 4.29], [3.69, 7.29, 5.08], [3.55, 2.24, 5.72], [9.37, 5.66, 7.96], [10.07, 10.14, 10.3], [8.63, 8.4, 4.25], [11.16, 0.99, 0.1], [10.99, 2.13, 2.39], [1.8, 6.03, 8.39], [5.4, 3.61, 4.64], [6.97, 5.61, 7.79], [10.5, 3.73, 9.24], [8.17, 7.58, 7.33], [7.1, 7.59, 0.02], [1.22, 10.33, 6.94], [4.23, 6.81, 7.91], [10.42, 3.86, 6.71], [4.8, 1.13, 9.71], [10.8, 1.36, 7.2], [0.16, 8.16, 8.15], [6.22, 1.8, 0.37], [7.23, 6.44, 3.32], [5.04, 9.15, 1.05], [10.31, 10.81, 1.91], [2.34, 0.56, 4.63], [5.88, 8.4, 7.91], [6.47, 7.47, 5.54], [9.89, 2.04, 4.93], [9.46, 1.01, 9.12], [11.04, 9.32, 3.76], [1.37, 8.01, 5.86], [2.05, 2.84, 2.86], [7.86, 5.54, 1.14], [7.7, 11.17, 10.87], [4.3, 3.15, 10.97], [6.17, 8.92, 3.36], [9.48, 5.16, 3.08], [10.24, 9.35, 6.14], [3.53, 4.69, 6.57], [2.48, 9.28, 4.09], [5.56, 6.4, 1.13], [4.28, 10.77, 3.07], [4.65, 9.81, 9.31], [8.02, 10.3, 8.5], [8.06, 0.81, 6.5], [8.69, 1.44, 1.36], [2.67, 8.51, 8.74], [1.23, 9.93, 10.88], [0.46, 8.58, 1.33], [7.75, 4.18, 5.45], [6.67, 11.07, 1.98], [3.38, 9.49, 6.36], [4.6, 7.52, 10.28], [7.21, 9.65, 6.25], [1.56, 10.8, 2.38], [7.17, 4.01, 2.97], [5.79, 0.17, 7.58]], "P": [[8.1, 5.29, 2.68], [6.86, 8.24, 6.81], [2.8, 8.4, 5.33], [4.71, 1.67, 11.2], [6.95, 3.47, 4.45], [9.7, 4.11, 8.09]], "Si": [[5.51, 10.01, 2.35], [4.48, 3.5, 6.04], [6.73, 4.02, 8.09], [4.32, 8.21, 8.82], [0.14, 11.03, 10.46], [3.31, 5.52, 7.97], [4.58, 11.24, 8.64], [8.58, 1.11, 5.01], [0.36, 8.96, 6.77], [5.45, 7.81, 0.26], [2.73, 10.79, 3.51], [8.81, 10.97, 9.73], [7.13, 7.86, 4.06], [10.97, 2.45, 6.07], [0.24, 9.84, 2.33], [9.69, 9.55, 4.62], [7.32, 0.71, 0.86], [1.42, 7.51, 8.98], [7.26, 10.97, 7.26], [10.26, 1.03, 1.43]]}}, "density": {"method": "The volume that VASP's r²SCAN+rVV10 gave after the learned potential's quench.", "known_error": "It was 4% from the measured density (root mean square) in 45 oxide glasses and dense films.", "g_per_cm3": 2.18}, "thermal_conductivity": {"method": "Calculated by the harmonic theory of Allen and Feldman, in r²SCAN+rVV10 without spin, by our plane-wave PAW DFT code. That relaxed the cell's atoms again at its volume, to 0.003 eV/Å, and found its force constants by perturbation theory, at 500 eV and Γ. They were interpolated to 4×4×4 wavevectors, with the long-ranged forces of the Born charges. A mode's diffusivity sums its couplings to the others by the heat flux, and we gave that sum's delta function a Gaussian's standard deviation of 1.6 meV, which is four spacings of the lower half of the modes. The modes have Bose–Einstein statistics, and the structure is frozen at every temperature. Anharmonicity, the long free paths of sound waves, any electrons' heat and a film's interfaces are left out.", "known_error": "It usually reads low, and it failed its check on films. For about 55 bulk oxide glasses at room temperature, it gave a median 0.8 of the measured value, and 0.65 to 1.1 for eight in ten. About a quarter of those were measured as diffusivities, which we multiplied by our own heat capacities. For 19 oxide and nitride films the median was 0.8 too, but that range was 0.5 to 1.6, and it predicted the changes between one laboratory's films no better than assuming none. In–Zn and In–Ga–Zn oxides read 0.45 to 0.75, and no oxide of Hf or Zr could be checked. Other temperatures are nearly unchecked, and the cold values can be much lower still, as Si₃N₄'s was at 100 K.", "at_300_k_w_per_m_k": 0.663, "along_x_y_and_z_at_300_k_w_per_m_k": [0.701, 0.599, 0.691], "by_temperature_w_per_m_k": {"100 K": 0.326, "150 K": 0.453, "200 K": 0.545, "250 K": 0.612, "300 K": 0.663, "400 K": 0.735, "500 K": 0.781, "600 K": 0.811}}, "dielectric_response": {"method": "Perturbation theory in r²SCAN+rVV10 by our DFT code, on a shifted 2×2×2 mesh, with the ions' part from the harmonic modes at Γ. One soft mode can dominate that part in a cell.", "known_error": "These weren't themselves checked against measurements. In 356 oxide cells both constants were a median 2% above those of a method in VASP, whose static constant erred by about 25% against measured oxides. That one was 1.6 to 1.8 times too high for five of nine films with much La or Zr, and only 0.4 to 0.6 of the four highest measured constants, those of Nb₂O₅, SrTa₂O₆, LaLuO₃ and a bismuth borate.", "electronic_dielectric_constant": 2.15, "static_dielectric_constant": 3.83, "mean_born_charges_e": {"B": 2.09, "O": -1.51, "P": 3.32, "Si": 3.21}}, "notes_on_the_results": {"caution": ["In this cell, as last relaxed in r²SCAN+rVV10 by our DFT code, boron has only two neighbours within 2 Å at 1 of 8 sites. The learned potential's fast quench often leaves such atoms, which a real glass needn't have. In r²SCAN+rVV10, cells with them typically have a harmonic mode at 1,800 to 2,100 cm⁻¹, which cells without them lack."]}, "run_times": ["r²SCAN+rVV10 relaxation, perturbation theory with a field and Allen–Feldman sums in our DFT code (101 atoms): 490 s on 16 vCPUs (AMD EPYC)."]}